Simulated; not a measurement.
{"formula": "NaGa(SeO3)2", "space_group": "Pnma", "property": "band gap", "method": {"name": "HSE06, without phonons or spin–orbit coupling, but for the values that name the coupling", "program": "dft", "known_error": "In our tests on crystals other than halides to which it gave 4 to 6 eV, HSE06 missed 14 measured band gaps by 0.4 eV on average, nearly always too narrow, and 28 edges of absorption by as much, either way."}, "values": {"band_gap_eV": 5.05, "gap_type": "direct", "valence_top_at": "Γ", "conduction_bottom_at": "Γ", "least_direct_gap_eV": 5.05, "band_gap_with_spin_orbit_eV": 5.04}, "structure": {"cell": {"a": 12.47, "b": 5.321, "c": 7.828}, "sites": [["Na", "4c", 0.1119, 0.25, 0.013], ["Ga", "4c", 0.3985, 0.25, 0.2004], ["Se", "4c", 0.2065, 0.25, 0.4892], ["Se", "4c", 0.4332, 0.25, 0.7899], ["O", "4c", 0.339, 0.25, 0.4338], ["O", "4c", 0.4813, 0.25, 0.992], ["O", "8d", 0.002, 0.0062, 0.8001], ["O", "8d", 0.2115, -0.0002, 0.6259]], "relaxed_in": "r²SCAN", "starting_structure": "a measured one from the Crystallography Open Database"}, "ground_state": {"method": "r²SCAN", "program": "dft", "energy_above_hull_meV_per_atom": 0, "band_gap_eV": 4.08, "magnetic_order": "none"}, "notes_on_the_results": {"notes": ["The gap with spin–orbit coupling is HSE06's, less the 0.01 eV that the coupling takes from the gap in r²SCAN on this structure."]}, "run_times": {"this_property": ["HSE06 single point with band energies (40 atoms, 18 k-points, bands at 6 k-points): 58 s on 16 vCPUs (AMD EPYC).", "r²SCAN+SOC single point with band energies (40 atoms, 24 k-points, with a search for the band edges over many further k-points): 33 s on 16 vCPUs (AMD EPYC).", "Together these used 24 vCPU-minutes.", "Of these, the runs added for a study of the band edges with spin–orbit coupling (methods run: r²SCAN+SOC) used 8.8 vCPU-minutes.", "A calculation may also rest on runs that weren't added for it."]}}